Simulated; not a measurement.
{"formula": "Ti2CoIrSb2", "space_group": "Pm", "property": "effective masses", "method": {"name": "r²SCAN without spin–orbit coupling or phonons, as the bare bands' conductivity masses, averaged over each edge's carriers at 300 K", "program": "The DFT code and BoltzTraP2 26.3.1"}, "notes": ["A carrier's mass is the harmonic mean over directions.", "The distance to the next band is the least at one k-point, among the states within 0.1 eV of the edge.", "Spin–orbit coupling on its heavy atoms can change the masses markedly.", "Values are capped at 50 mₑ. A heavier mass is only rough, and the interpolation's noise can make it far too light.", "Coordinates of k are in the reciprocal axes of the conventional cell.", "The remaining notes are on the crystal's structure and ground state.", "r²SCAN puts the magnetic metals Cr, Fe and Co too low in energy beside many of their compounds, so one that has been made can seem unstable, most of all where that element is among its competing phases.", "With spin–orbit coupling a gap in r²SCAN is usually too narrow, so it needn't be nearer the real one than the gap without."], "caution": "Some of these results are doubtful; see the notes after them.", "structure": {"cell": {"a": 7.362, "b": 4.239, "c": 14.079, "beta": 99.83}, "sites": [["Ti", "1a", 0, 0, 0], ["Ti", "1a", 0.2434, 0, 0.7494], ["Ti", "1a", 0.4914, 0, 0.4901], ["Ti", "1a", 0.752, 0, 0.2499], ["Ti", "1b", 0.2427, 0.5, 0.2498], ["Ti", "1b", 0.4898, 0.5, 0.9979], ["Ti", "1b", 0.7448, 0.5, 0.7473], ["Ti", "1b", 0.9942, 0.5, 0.4899], ["Co", "1a", 0.0596, 0, 0.1874], ["Co", "1a", 0.3051, 0, 0.9364], ["Co", "1a", 0.8085, 0, 0.4307], ["Co", "1b", 0.3053, 0.5, 0.43], ["Ir", "1a", 0.5551, 0, 0.6821], ["Ir", "1b", 0.0566, 0.5, 0.6831], ["Ir", "1b", 0.5583, 0.5, 0.1859], ["Ir", "1b", 0.8083, 0.5, 0.9368], ["Sb", "1a", 0.1207, 0, 0.3709], ["Sb", "1a", 0.359, 0, 0.1204], ["Sb", "1a", 0.6081, 0, 0.8741], ["Sb", "1a", 0.8662, 0, 0.6122], ["Sb", "1b", 0.1301, 0.5, 0.8758], ["Sb", "1b", 0.3655, 0.5, 0.612], ["Sb", "1b", 0.6223, 0.5, 0.3766], ["Sb", "1b", 0.8832, 0.5, 0.128]], "relaxed_in": "r²SCAN", "starting_structure": "a calculated one from the Open Quantum Materials Database"}, "values": {"electron_mass_mₑ": 3.1, "electron_masses_by_direction_mₑ": {"along a": 1.7, "along b": 2.6, "normal to the ab plane": "over 50"}, "electron_density_of_states_mass_mₑ": 3.1, "effective_density_of_conduction_states_at_300_K_per_cm3": 1.4e+20, "conduction_bottom_at": "zone-boundary point k = (0.5, 0.5, 0)", "distance_to_the_next_conduction_band_eV": 0.1, "hole_mass_mₑ": 1.5, "hole_masses_by_direction_mₑ": {"along b": 0.93, "at 2° from a": 1.2, "at 2° from the normal to the ab plane": 8.7}, "hole_density_of_states_mass_mₑ": 2.2, "effective_density_of_valence_states_at_300_K_per_cm3": 8.4e+19, "valence_top_at": "Γ", "distance_to_the_next_valence_band_eV": 0.0}, "ground_state": {"method": "r²SCAN", "program": "dft", "energy_above_hull_meV_per_atom": 19, "magnetic_order": "none"}, "notes_on_the_results": {"notes": ["Electrons, whose edge lies at the zone-boundary point k = (0.5, 0.5, 0): 1.70 mₑ along a, 2.65 along b and 61 normal to the ab plane, with a harmonic mean of 3.06. Their density-of-states mass, with all bands and valleys, is 3.08 mₑ. At the edge's own wavevector, the next band lies 0.22 eV higher. Among the states within 0.1 eV of the edge, that vertical distance falls to about 0.10 eV.", "The remaining notes are on the crystal's structure and ground state.", "The ground state's band edges weren't searched for again with spin–orbit coupling, so its gap with that may be too wide.", "Without spin–orbit coupling, a narrow gap in r²SCAN of a compound of Sb, Te, Hg or Tl can be too wide as well as too narrow."], "on_the_method": {"known_error": "We have no test on bands as narrow as its electrons', whose masses depend strongly on the functional, and whose real carriers often hop as small polarons."}}, "run_times": {"this_property": ["r²SCAN single point with band energies, 6 runs (24 atoms, 24 k-points): from 27 s (bands at 39 k-points) to 6.0 min (bands at 320 k-points) on 16 vCPUs (AMD EPYC), summing to 13 min.", "BoltzTraP2, band interpolation and Boltzmann transport (24 atoms, 16 bands, 603 irreducible k-points): 23 s on 4 vCPUs (AMD EPYC).", "Together these used 3.4 vCPU-hours."]}}